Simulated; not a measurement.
{"formula": "BiB3O6", "space_group": "P2_1/c", "property": "point defect", "of": {"defect": "F on O's site", "site": ["O", "4e", 0.2288, 0.5795, 0.9389]}, "method": {"name": "HSE06 supercell at one k-point, with the atoms held where r²SCAN left them after a search in PBEsol, and corrected for its size", "program": "VASP 6.6.1, with our DFT code for the band gap and the permittivities, and pydefect 0.10.1 for the correction"}, "notes": ["Only the nearest neighbours are listed, so longer bonds may be left out.", "In such a compound of Bi, HSE06's gap may be too wide as well as too narrow, and the levels' depths err with it.", "The remaining notes are on the crystal's structure and ground state.", "With spin–orbit coupling a gap in r²SCAN is usually too narrow, so it needn't be nearer the real one than the gap without."], "caution": "Some of these results are doubtful; see the notes after them.", "structure": {"cell": {"a": 4.263, "b": 11.713, "c": 7.278, "beta": 91.02}, "sites": [["Bi", "4e", 0.1609, 0.1149, 0.3695], ["B", "4e", 0.2, 0.0926, 0.8687], ["B", "4e", 0.3105, 0.6253, 0.4348], ["B", "4e", 0.319, 0.6614, 0.7941], ["O", "4e", 0.1481, 0.6266, 0.6173], ["O", "4e", 0.1929, 0.5296, 0.3215], ["O", "4e", 0.2117, 0.7223, 0.3246], ["O", "4e", 0.2288, 0.5795, 0.9389], ["O", "4e", 0.3441, 0.1581, 0.7258], ["O", "4e", 0.3559, 0.1162, 0.0411]], "relaxed_in": "r²SCAN", "starting_structure": "a calculated one from the Materials Project"}, "values": {"host_band_gap_eV": 4.93, "stable_charges": [1, -1], "further_charges_may_be_stable": true, "transition_levels": [{"charges": "+1/-1", "above_valence_band_eV": 4.07, "below_conduction_band_eV": 0.87}]}, "ground_state": {"method": "r²SCAN", "program": "our DFT code", "energy_above_hull_meV_per_atom": 0, "magnetic_order": "none"}, "notes_on_the_results": {"notes": ["Charges from +1 to −1 were calculated, in a supercell of 120 atoms whose images lie 8.5 Å apart. There, at one mean-value k-point, away from Γ, VASP relaxed twelve defect structures with PBEsol, and then, with r²SCAN, the best at each charge that the defect held. A relaxation stops, often at its first step in the second functional, once it is predicted to gain under 4 meV more in the first or 8 meV in the second, and that gain is counted. One that runs out of steps may have up to 50 meV left. The size correction (after Kumagai and Oba) uses a static permittivity of 11 to 26 by axis. Of three sites it is on the one that is lowest at a charge of +1, by 0.46 and 1.03 eV in PBEsol. Its other charges were started only there, and on another site its levels may differ. Of the six sites that O has, only three were calculated.", "VASP then ran HSE06 on three of the defect's structures and on the perfect cell, with the atoms held. Those are the states that were stable in r²SCAN or might become so, and the hybrid hasn't tested any other charge. The valence-band top is the perfect cell's highest level, moved by r²SCAN's step from its k-point to the true top, and the gap of 4.9 eV is HSE06's by our DFT code. These values leave out spin–orbit coupling, which narrows the ground state's gap by 0.54 eV.", "As the Fermi level rises through the gap, the defect's charge goes from +1 to −1. (+1/−1) lies 4.07 eV above the valence-band top and 0.87 eV below the conduction-band bottom. It takes more than one electron at once, but there the charge 0 lies 0.10 eV higher, so near that a negative U isn't shown.", "Counting from the valence-band top, the study from r²SCAN's energies, in the same gap, has (+1/0) at 3.64 eV; (0/−1) unsettled at 4.55 eV. That study's energy at a charge of 0 isn't plain r²SCAN's, whose self-interaction tends to spread a carrier. The trapped electron's energy is taken from its orbital, as calculated in the same structure without that carrier.", "At a charge of +1, it has 1 B at 1.56 Å, where O had 1 B at 1.48 Å and 1 Bi at 2.23 Å (of which 1 Bi is now 2.45 Å away). At a charge of −1, it has 1 B at 1.49 Å and 1 Bi at 2.37 Å, where O had 1 B at 1.48 Å and 1 Bi at 2.23 Å, and lies 0.9 Å off the site.", "With self-interaction taken out, the study in r²SCAN traps an electron 1.29 eV from the conduction-band bottom, at a charge of 0. Methods can differ by half an eV or more on such a carrier, even on one structure.", "At a charge of −1 the extra electrons spread widely from each of the search's usual starting structures that settled in PBEsol, whose conduction band lies too low. So three distorted starting structures were relaxed again at a k-point where that band lies 0.11 eV higher. The lowest structure that kept those electrons localised was relaxed in r²SCAN at the usual k-point, and kept them there too.", "Another form of this crystal is 4 meV per atom lower, so this one may be unstable to a distortion that this supercell can't hold.", "The remaining notes are on the crystal's structure and ground state.", "Without spin–orbit coupling, a wide gap in r²SCAN of an oxide of Bi is typically within about 10% of the measured edge of absorption."], "on_the_method": {"known_error": "Twenty donors' levels were 0.13 eV from measured ones on average, but the eight deeper than 0.1 eV were 0.3 off and the worst 1.2."}}, "run_times": {"this_property": ["Our DFT code, r²SCAN single point (40 atoms, 24 k-points): 19 s on 4 vCPUs (AMD EPYC).", "Our DFT code, HSE06 single point with band energies (40 atoms, 20 k-points, bands at 4 k-points): 2.9 min on 16 vCPUs (AMD EPYC).", "Our DFT code, r²SCAN single point with band energies (40 atoms, 56 k-points, bands at 4 k-points): 15 s on 16 vCPUs (AMD EPYC).", "Our DFT code, r²SCAN DFPT Γ-point phonons, permittivity and Born charges with their ground state (40 atoms, 24 k-points, further k-points of its own for the field's response): 87 s on 16 vCPUs (AMD EPYC).", "pydefect, finite-size charge corrections, 22 runs: 2 to 9 s each on 4 vCPUs, summing to 77 s.", "Its runs, timed or not, include those on the perfect crystal, and the semilocal search for the defect's structures."]}}